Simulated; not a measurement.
{"formula": "MgTi2VO6", "space_group": "R3", "property": "Bader charges", "method": {"name": "r²SCAN+U (U = 1.4 eV on Ti and 1 eV on V), with Bader's analysis of the density", "program": "our DFT code", "known_error": "In our tests on over 100 crystals, our DFT code's and VASP's mean charges of an element differed by 0.01 e in the median, and by about 0.3 e at most, in perchlorates, where our DFT code's match a calculation with all the electrons."}, "notes": ["A Bader charge is not an oxidation state: in a salt it's usually smaller, and in an alloy it also counts how the atoms share the space.", "Our own script averages the atoms' charges, and gives any maximum of the density on a bond between two like atoms of a non-metal or metalloid to those atoms.", "The remaining notes are on the crystal's structure and ground state.", "In our tests on oxides, the gap in r²SCAN with a U missed measured ones by 0.5 eV on average, and was about as often too wide as too narrow.", "r²SCAN+U can choose the wrong magnetic order, or give one to a crystal that really has none."], "structure": {"cell": {"a": 5.081, "c": 13.844}, "sites": [["Mg", "3a", 0, 0, 0], ["Ti", "3a", 0, 0, 0.2099], ["Ti", "3a", 0, 0, 0.712], ["V", "3a", 0, 0, 0.5062], ["O", "9b", 0.0368, 0.3459, 0.2734], ["O", "9b", 0.0428, 0.6947, 0.7727]], "relaxed_in": "r²SCAN+U (U = 1.4 eV on Ti and 1 eV on V)", "starting_structure": "a calculated one from the Alexandria database"}, "values": {"mean_charges_e": {"Mg": 1.76, "Ti": 2.33, "V": 1.66, "O": -1.35}, "mean_basin_volumes_Å3": {"Mg": 4.6, "Ti": 7.1, "V": 9.2, "O": 12.5}}, "ground_state": {"method": "r²SCAN+U", "program": "our DFT code", "energy_above_hull_meV_per_atom": 21, "magnetic_order": "antiferromagnetic"}, "run_times": {"this_property": ["Our DFT code, r²SCAN+U single point with Bader charges (20 atoms, 256 k-points, spin-polarised): 25 s on 16 vCPUs (AMD EPYC)."]}}